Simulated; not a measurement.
{"formula": "RaHf(PO4)2", "space_group": "C2/m", "property": "relaxed structure and formation energy", "method": {"name": "r²SCAN", "program": "dft", "known_error": "On oxides and halides in our tests, it missed measured formation enthalpies by 0.07 eV per atom and volumes by 1% on average."}, "notes": ["A learned potential took the relaxation's first steps, and DFT finished it. No distortion of lower symmetry was looked for, except any that an order of spins or orbitals brings, so the crystal may be unstable against one.", "The values with spin–orbit coupling rest on a further run, with no atom moved. All the others leave it out.", "The hull is built from a list of measured and predicted phases of these elements, in the same method. Most of those were relaxed by a learned potential and then loosely by DFT, which in a few left the potential's cell as it was.", "In our tests the cohesive energies of 22 transition metals missed by 0.4 eV per atom on average, and a compound carries its elements' errors in proportion.", "A label such as O1 counts that element's sites, in the structure's order.", "The formation energy is relative to bcc Ra, hcp Hf, black P (measured enthalpies usually start from red P or else from white P, which lies higher) and O₂ molecules.", "Our list of phases has no other structure of this formula, so none was compared.", "Nearly all the compounds of Ra from which the hull is built are copies of like elements' compounds, so a missing competing phase is likelier than usual.", "Radium has no stable isotope, so this crystal is radioactive.", "The gap in r²SCAN is typically 20 to 30% too narrow, by our tests."], "values": {"formation_energy_eV_per_atom": -3.091, "energy_above_hull_meV_per_atom": 0, "cohesive_energy_eV_per_atom": 6.2, "band_gap_eV": 5.56, "gap_is_direct": false, "least_direct_gap_eV": 5.64, "density_g_per_cm3": 5.32, "volume_Å3_per_atom": 15.47, "magnetic_order": "none", "formation_energy_with_spin_orbit_eV_per_atom": -3.088, "band_gap_with_spin_orbit_eV": 5.55, "least_direct_gap_with_spin_orbit_eV": 5.62, "dimensions_of_bonding": 3, "is_polar": false, "nearest_neighbours_Å": {"P–O": 1.51, "Hf–O": 2.02, "Ra–O": 2.92}, "neighbours": {"Ra": "10 O (4 at 2.92, 2 at 2.93 and 4 at 3.19 Å)", "Hf": "6 O (2 at 2.02 and 4 at 2.08 Å) [HfO₆ octahedron, angles 85 to 95°]", "P": "4 O (1 at 1.51, 1 at 1.53 and 2 at 1.55 Å)", "O1": "1 P at 1.53 Å and 1 Hf at 2.02 Å (P–O–Hf 159°)", "O2": "1 P at 1.51 Å and 3 Ra (1 at 2.93 and 2 at 3.19 Å)", "O3": "1 P at 1.55 Å, 1 Hf at 2.08 Å (P–O–Hf 142°) and 1 Ra at 2.92 Å"}, "lowest_mixture_of_other_formulas": [{"formula": "Hf2O(PO4)2", "space_group": "C2/m", "share_of_atoms": 0.542, "formation_energy_eV_per_atom": -3.12, "structure_is_from": "the Materials Project"}, {"formula": "Ra2P2O7", "space_group": "Pnma", "share_of_atoms": 0.458, "formation_energy_eV_per_atom": -2.963, "structure_is_by_analogy": true}], "energy_above_that_mixture_meV_per_atom": -43}, "structure": {"cell": {"a": 8.68, "b": 5.319, "c": 8.057, "beta": 93.37}, "sites": [["Ra", "2a", 0, 0, 0], ["Hf", "2c", 0, 0, 0.5], ["P", "4i", 0.3611, 0, 0.7152], ["O", "4i", 0.2229, 0, 0.588], ["O", "4i", 0.317, 0, 0.8941], ["O", "8j", 0.0401, 0.2643, 0.3177]], "relaxed_in": "r²SCAN", "before_relaxation": {"source": "a guess, made by putting other elements into another crystal's structure, with its cell estimated from like compounds, by learned potentials and a fit to DFT's volumes", "space_group": "C2/m", "cell": {"a": 8.735, "b": 5.347, "c": 8.024, "beta": 92.76}, "sites": [["Ra", "2a", 0, 0, 0], ["Hf", "2c", 0, 0, 0.5], ["P", "4i", 0.3582, 0, 0.7182], ["O", "4i", 0.2181, 0, 0.5958], ["O", "4i", 0.3174, 0, 0.8996], ["O", "8j", 0.0447, 0.2652, 0.3188]]}}, "notes_on_the_results": {"notes": ["Through its 10 O, Ra shares edges with 6 Ra, 2 Hf and 4 P, and corners with 2 P. Through its 6 O, Hf shares edges with 2 Ra, and corners with 6 P. Through its 4 O, P shares edges with 2 Ra, and corners with 1 Ra and 3 Hf.", "The relaxed crystal is itself among the listed phases, one built by analogy with a form of BaHfP₂O₈.", "No moments survive from a start with parallel spins.", "The band gap is indirect, from the zone-boundary point k = (0, 0, 0.5) to Γ. The least direct gap lies at Γ. Here k is in the reciprocal axes of the conventional cell."]}, "run_times": {"relaxation_and_ground_state": ["The learned potential PET-MAD, first guess at the structure, which DFT may not use (12 atoms): 16 s on 4 vCPUs (AMD EPYC).", "r²SCAN single point, 3 runs (12 atoms): from 13 s (36 k-points) to 59 s (48 k-points, spin-polarised) on 4 vCPUs (Intel Xeon), summing to 2.0 min.", "r²SCAN relaxation (12 atoms, 48 k-points, 12 steps): 2.6 min on 4 vCPUs (Intel Xeon).", "r²SCAN single point with band energies (12 atoms, 48 k-points, bands at 102 k-points): 13 s on 16 vCPUs (Intel Xeon).", "r²SCAN single point with band energies (12 atoms, 48 k-points, bands at 20 k-points): 22 s on 4 vCPUs (Intel Xeon).", "r²SCAN+SOC single point with band energies (12 atoms, 36 k-points, bands at 11 k-points): 45 s on 16 vCPUs (Intel Xeon).", "Together these used 37 vCPU-minutes."]}}